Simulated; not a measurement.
{"title": "A matched pair for the selective deposition of Mo: MoO₂Cl₂, with no inhibitor, on Cu(111) and on HfO₂", "precursor": "MoO₂Cl₂ [dichlorodioxomolybdenum]", "co-reactant": "H₂ [hydrogen]", "series": ["Selective deposition: MoO₂Cl₂ [dichlorodioxomolybdenum], with no inhibitor, on two surfaces. The first is each member in turn, and the second is amorphous HfO₂ with 6.7 OH per nm²", "Selective deposition: each precursor, with no inhibitor, on two surfaces. The first is bare Cu(111), and the second is amorphous HfO₂ with 6.7 OH per nm²"], "method": "Plane-wave PAW DFT, on periodic slabs. Learned potentials quenched any glass and proposed the poses and paths, and r²SCAN+rVV10 refined the lowest, so it gives the structures, bond lengths and charges. The other functionals' energies are single points on those structures, with hybrids only where the slab has a gap. A lower pose or path may exist, and only a few sorts of first reaction were searched.", "known_errors": "Such calculations failed our test of whether they predict a measured selectivity. A kinetic rule, which we fixed beforehand, turned their energies into a call of growth on one surface, on the other, or with no selectivity. It was right for 22 of 50 published cases (44%), where always saying “no selectivity” is right for 25. Of the 25 selective cases it got 6 and had 3 backwards, and it called 9 of the other 25 selective. Where all the functionals agreed it was right for 19 of 38. On 24 further cases it got 11, as does that same guess. This tests the slabs, the energies and that rule together, and says nothing of any one energy's accuracy. The simpler comparisons of rates that are given here weren't tested themselves, and neither they nor the methods' agreement should be read as a forecast of whether or where a film grows. Each surface is one small, ideal patch, which is taken to stay as it is. A rate is that of the most reactive site that was found, however scarce, so a face with few such sites can seem as reactive as one with many. Steps, grain boundaries, dirt, later reactions, the precursor's decomposition in the gas and the growth of nuclei are left out, so a ratio of first steps' rates isn't a film's selectivity. This method's transition states missed our check against measurements: r²SCAN+rVV10 put 18 of 19, mostly of small molecules on silicon and metals, lower against the gas than experiments do, and was off by 0.38 eV on average (76% of their mean size, or 3.7 decades in a rate at 250 °C), and rev-vdW-DF2 by 0.30 eV (59%). A second check judged r²SCAN+rVV10's mean errors by pass marks that we fixed beforehand. Its measurements are mostly of small molecules, and its desorptions mostly of weakly bound ones, near 200 K. The 55 free-energy barriers to desorption from metals were 22% off, mostly too high, which passes, but is no better than guessing one value for all (rev-vdW-DF2 was 30% off, mostly too low, and misses). Without Au and Ag r²SCAN+rVV10's error is 32%, which would miss. The 31 on bare oxides and graphite were 18% off, which passes (rev-vdW-DF2 was 29% off, and misses). The 20 prefactors of desorption were 1.5 decades off, mostly too high, which only just passes, but is no better than guessing one value for all. The 16 free-energy barriers to a first reaction on metals were 26% off, mostly too low, which misses (rev-vdW-DF2 was 26% off, mostly too low, and misses). The 14 free-energy barriers to a layer's decomposition on metals were 51% off, mostly too high, which misses, and is no better than guessing one value for all (rev-vdW-DF2 was 50% off, and misses). The worst was four times too high, in a perfect layer that left its fragments no free site, and 3 more layers gave no value. The 10 chances that a precursor reacts at a collision were 4.2 decades off, too high in 8, which misses, and is no better than guessing one value for all (rev-vdW-DF2 was 4.0 decades off, too high in 8, and misses). About half of those references are our estimates from the dose that saturates a face, whereas the calculation is for its best site. The 12 chances that H₂ or CH₄ reacts at a collision with a metal were 1.6 decades off, too high in 12, which passes (rev-vdW-DF2 was 1.0 decades off, too high in 10, and passes). The 43 full layers' densities were 27% off, which misses. On metals the outcome was right for 42 of 43 molecules that react on heating, and 18 of 27 that leave whole, which misses. Another 5 of its slowest cases hadn't ended. No rate was checked for a precursor of Mo, Ru or Hf, on a native oxide, or for any precursor on a layer.", "definitions": "Energies are electronic ones, in eV, with no zero-point term. A binding energy, a top and a reaction energy count from the surface and the molecule apart, and are negative where they lie lower. A reaction's top is its highest saddle, or what stands in for one, and its products may lie higher still. Its barrier is that top above the whole molecule's bound state, as it's given. No barrier was searched between that state and the gas or a path's start, so the desorption barrier is taken as the binding's size. A reaction's values are those of the site where its path was followed, and its product may lie lower at another. A table of the fastest reaction's rates takes each method's own fastest at each temperature. A star marks what is bound to the surface, and ·H a molecule or ligand that has taken up a hydrogen.", "rates": {"about": "Rates are by transition-state theory, from each named method's energies on r²SCAN+rVV10's structures, with a value for each temperature. The spread is the range of the methods' logarithms. rev-vdW-DF2 and optB88-vdW are close kin, so their agreement shows little. Gases are ideal, with their translation, rigid rotation, symmetry number and spin. Calculated vibrations are r²SCAN+rVV10's harmonic ones, of the whole molecule and of the surface's light atoms that it engages. A small imaginary one counts as real, and any under 50 cm⁻¹ is raised to that. Estimated vibrations come from a rule of ours, which turns a gas's rigid motions into soft vibrations and is fitted to calculated ones, so their prefactors are only typical ones. On 919 calculated states, most of them outside that fit, it misses the free energy's thermal part by 12% on average (about 13-fold in a rate at 280 °C), and by far more with bulky ligands, so it's shifted to match a like calculated state where there is one. Where H₂ meets a precursor's fragment, the estimate for a top or an added product is instead the median of the like calculated ones, which misses those by 7% on average. Every site is taken to cover 0.2 nm², to match the calculated one, to ignore its neighbours and to trap each molecule that strikes it while it's empty. Desorption follows from that by detailed balance. “At once” marks a constant over kT/h, about 10¹³ s⁻¹, where this theory fails and no spread is given. A reaction's rate is how fast an unreacted site is converted for good, if that were its only reaction. A product can fall back until its by-product leaves, or until a further step uses it up, which is assumed to take a second. Only the time that a site spends unreacted is counted, so a rate can exceed that step's. An H atom that splits off an arriving molecule on a metal is assumed not to return. The rate includes the wait for a molecule, so it can't exceed the collisions, and methods that all reach that limit may still differ on the barrier. Tunnelling, other conformers and a weakly bound molecule's free gliding are left out, so the spread isn't the whole error. These are single steps on an ideal face, and not rates of growth.", "celsius": [250, 400, 550], "pressures_Pa": {"precursor": 10, "co-reactant": 100}}, "surfaces": {"Cu(111)": {"is": "bare Cu(111)", "work_function_eV": {"r²SCAN+rVV10": 4.93}}, "HfO₂": {"is": "amorphous HfO₂ with 6.7 OH per nm²", "note": "This is one patch of 1.2 nm² of one glass, whose sites differ from each other and from other patches'.", "slab's_band_edges_from_the_vacuum_eV": {"r²SCAN+rVV10": {"highest_filled": -5.69, "lowest_empty": -1.4}, "HSE06-D3(BJ)": {"highest_filled": -6.39, "lowest_empty": -1.07}}}}, "precursor_on_the_clean_surfaces": {"Cu(111)": {"cell": "0.88 nm², 64 atoms before the gas, 4×4 k-points and 540 eV", "whole_molecule": {"held_by": "3 bonds between its Mo and the face's Cu, 2 bonds between its O and the face's Cu and 3 bonds between its Cl and the face's Cu", "shortest_distances_Å": {"its Mo to the face's Cu": 2.62, "its O to the face's Cu": 2.05, "its Cl to the face's Cu": 2.49}, "its_most_stretched_bond": "Mo–Cl, by 16%", "bader_charge_of_the_bound_molecule_e": -0.77, "binding_energy_eV": {"r²SCAN+rVV10": -1.45, "rev-vdW-DF2": -0.88, "optB88-vdW": -0.93, "spread": "0.57 eV (39%)"}, "vibrations": "calculated", "desorption": {"log10_prefactor_per_second_at_400_C": 16.4, "log10_rate_constant_per_second": {"r²SCAN+rVV10": [3.7, 6.5, 8.3], "rev-vdW-DF2": [9.2, 10.8, 11.8], "optB88-vdW": [8.7, 10.4, 11.5], "spread": [5.5, 4.3, 3.5]}}}, "fastest_reaction_by_r²SCAN+rVV10_at_400_C": {"equation": "MoO₂Cl₂ → MoO₂Cl* + Cl* (one of its paths)", "doubts": ["Some of these results are doubtful; see the notes after them."], "sort": "a reaction in which its Mo–Cl bond parts", "lengths_at_its_top_Å": {"Mo–Cl, parting": 3.19}, "bader_charge_of_the_gas's_atoms_at_its_end_e": -0.9, "barrier_eV": {"r²SCAN+rVV10": 0.08, "rev-vdW-DF2": 0.12, "optB88-vdW": 0.13, "spread": "0.05 eV"}, "reaction_energy_eV": {"r²SCAN+rVV10": -1.91, "rev-vdW-DF2": -1.23, "optB88-vdW": -1.27, "spread": "0.68 eV (36%)"}, "vibrations": "calculated", "log10_prefactor_per_second_at_400_C": 12.2, "notes_on_the_results": {"doubts": ["By r²SCAN+rVV10 at 400 °C its product mostly falls back, so its rate rests on the assumed further step, and would be higher if that is quicker, as when its parts move apart on the metal or one of them desorbs.", "Its reaction energy is that of a lower form of the product, to which no way was calculated."]}}, "log10_rate_of_the_fastest_reaction_per_site_per_second": {"r²SCAN+rVV10": [3.8, 0.8, -1.6], "rev-vdW-DF2": [-1.8, -4.3, -5.8], "optB88-vdW": [-1.5, -4.0, -5.6], "spread": [5.6, 5.1, 4.2]}, "other_reactions": [{"equation": "MoO₂Cl₂ → MoO₂Cl* + Cl* (one of its paths)", "doubts": ["Some of these results are doubtful; see the notes after them."], "r²SCAN+rVV10": {"reaction_energy_eV": -1.89}, "notes_on_the_results": {"doubts": ["At 400 °C its product mostly falls back.", "Its reaction energy is that of a lower form of the product, to which no way was calculated."]}}]}, "HfO₂": {"cell": "1.19 nm², 105 atoms before the gas, 1×1 k-points and 540 eV", "doubts": ["Some of these results are doubtful; see the notes after them."], "whole_molecule": {"held_by": "2 bonds between its Mo and the face's O, 1 bond between its O and the face's Hf, 1 hydrogen bond between its Cl and the face's H and 1 hydrogen bond between its O and the face's H", "shortest_distances_Å": {"its Mo to the face's O": 2.07, "its O to the face's Hf": 2.21, "its Cl to the face's H": 2.14}, "its_most_stretched_bond": "Mo–Cl, by 9%", "bader_charge_of_the_bound_molecule_e": -0.22, "binding_energy_eV": {"r²SCAN+rVV10": -1.92, "rev-vdW-DF2": -1.5, "optB88-vdW": -1.7, "HSE06-D3(BJ)": -1.88, "ωB97M-V": -1.86, "spread": "0.42 eV (22%)"}, "vibrations": "calculated", "desorption": {"log10_prefactor_per_second_at_400_C": 18.1, "log10_rate_constant_per_second": {"r²SCAN+rVV10": [0.8, 4.7, 7.1], "rev-vdW-DF2": [4.8, 7.8, 9.7], "optB88-vdW": [3.0, 6.4, 8.5], "HSE06-D3(BJ)": [1.3, 5.0, 7.4], "ωB97M-V": [1.4, 5.1, 7.5], "spread": [4.0, 3.1, 2.6]}}}, "fastest_reaction_by_r²SCAN+rVV10_at_400_C": {"equation": "O–H* + MoO₂Cl₂ → O–MoO₂Cl* + HCl", "doubts": ["Some of these results are doubtful; see the notes after them."], "sort": "exchange of its Cl with the face's O–H", "lengths_at_its_top_Å": {"O–H, parting": 1.37, "H–Cl, forming": 1.44, "Mo–O, forming": 1.89}, "barrier_eV": {"r²SCAN+rVV10": 0.59, "rev-vdW-DF2": 0.48, "optB88-vdW": 0.54, "HSE06-D3(BJ)": 0.46, "ωB97M-V": 0.71, "spread": "0.25 eV (42%)"}, "reaction_energy_with_the_by_product_in_the_gas_eV": {"r²SCAN+rVV10": -1.02, "rev-vdW-DF2": -0.77, "optB88-vdW": -0.89, "HSE06-D3(BJ)": -1.1, "ωB97M-V": -1.01, "spread": "0.33 eV (32%)"}, "the_same_with_the_product_settled_to_a_lower_form_which_the_rates_do_not_use_eV": {"r²SCAN+rVV10": -1.22, "rev-vdW-DF2": -0.93, "optB88-vdW": -1.05, "HSE06-D3(BJ)": -1.31, "ωB97M-V": -1.21, "spread": "0.38 eV (31%)"}, "desorption_barrier_of_the_by_product_eV": {"r²SCAN+rVV10": 0.36, "rev-vdW-DF2": 0.33, "optB88-vdW": 0.36, "HSE06-D3(BJ)": 0.38, "ωB97M-V": 0.28, "spread": "0.10 eV (28%)"}, "vibrations": "calculated", "log10_prefactor_per_second_at_400_C": 12.4, "notes_on_the_results": {"doubts": ["An approximate top stands in for its transition state, so its rate is rough.", "Its top is a saddle that a separate search of ours found, and wasn't converged again here."]}}, "log10_rate_of_the_fastest_reaction_per_site_per_second": {"r²SCAN+rVV10": [4.2, 4.2, 4.1], "rev-vdW-DF2": [4.2, 4.2, 4.0], "optB88-vdW": [4.2, 4.2, 4.1], "HSE06-D3(BJ)": [4.2, 4.2, 4.1], "ωB97M-V": [4.2, 4.2, 4.1], "spread": [0.0, 0.0, 0.1]}, "other_reactions": [{"equation": "MoO₂Cl₂ → MoO₂Cl* + Cl*", "doubts": ["Some of these results are doubtful; see the notes after them."], "r²SCAN+rVV10": {"reaction_energy_eV": -1.87}, "notes_on_the_results": {"doubts": ["At 400 °C its product mostly falls back.", "One of its bonds parts where no saddle was located, so its saddle is that of another stage.", "Its saddle is very loose, or another motion's."]}}, {"equation": "O–H* + MoO₂Cl₂ → O–MoOCl₂(OH)*", "doubts": ["Some of these results are doubtful; see the notes after them."], "r²SCAN+rVV10": {"reaction_energy_eV": -1.96}, "notes_on_the_results": {"doubts": ["At 400 °C its product mostly falls back.", "Its reaction energy is that of a lower form of the product, to which no way was calculated."]}}], "notes_on_the_results": {"doubts": ["D3's coefficients for Mo switch near these structures, by a step of about 0.09 eV for each such atom, so HSE06-D3(BJ)'s values are less sure."]}}}, "co_reactant_on_the_clean_surface": {"Cu(111)": {"cell": "0.88 nm², 64 atoms before the gas, 4×4 k-points and 510 eV", "whole_molecule": {"held_by": "no bond or hydrogen bond, going by distances", "shortest_distances_Å": {"its H to the face's Cu": 2.99}, "bader_charge_of_the_bound_molecule_e": -0.01, "binding_energy_eV": {"r²SCAN+rVV10": -0.04, "rev-vdW-DF2": -0.04, "optB88-vdW": -0.06, "spread": "0.02 eV"}, "vibrations": "calculated", "desorption": {"log10_prefactor_per_second_at_400_C": 11.2, "log10_rate_constant_per_second": {"r²SCAN+rVV10": [11.8, 11.7, 11.6], "rev-vdW-DF2": [11.9, 11.7, 11.6], "optB88-vdW": [11.7, 11.6, 11.5], "spread": [0.2, 0.1, 0.1]}}}, "fastest_reaction_by_r²SCAN+rVV10_at_400_C": {"equation": "H₂ → H* + H*", "doubts": ["Some of these results are doubtful; see the notes after them."], "sort": "scission of its H–H bond", "lengths_at_its_top_Å": {"H–H, parting": 0.91}, "bader_charge_of_the_gas's_atoms_at_its_end_e": -0.6, "barrier_eV": {"r²SCAN+rVV10": 0.37, "rev-vdW-DF2": 0.57, "optB88-vdW": 0.68, "spread": "0.31 eV (84%)"}, "top_eV": {"r²SCAN+rVV10": 0.33, "rev-vdW-DF2": 0.53, "optB88-vdW": 0.62, "spread": "0.29 eV (88%)"}, "reaction_energy_eV": {"r²SCAN+rVV10": -0.73, "rev-vdW-DF2": -0.38, "optB88-vdW": -0.28, "spread": "0.45 eV (62%)"}, "vibrations": "calculated", "log10_prefactor_per_second_at_400_C": 9.6, "notes_on_the_results": {"doubts": ["By r²SCAN+rVV10 at 400 °C its H could return within a second, so its rate holds only if that H is carried off.", "Its reaction energy is that of a lower form of the product, to which no way was calculated."]}}, "log10_rate_of_the_fastest_reaction_per_site_per_second": {"r²SCAN+rVV10": [1.4, 2.0, 2.4], "rev-vdW-DF2": [-0.6, 0.5, 1.2], "optB88-vdW": [-1.5, -0.2, 0.6], "spread": [2.9, 2.2, 1.8]}}}, "co_reactant_on_what_the_precursor_leaves_at_250_C": {"HfO₂": {"the_fragment": "It's the product of O–H* + MoO₂Cl₂ → O–MoO₂Cl* + HCl. The fragment is taken as given. By r²SCAN+rVV10 at 250 °C and 10 Pa it forms at 10^4.2 s⁻¹ for each site. That first reaction has doubts of its own. An atom that is called the face's may be the fragment's.", "cell": "1.19 nm², 108 atoms before the gas, 1×1 k-points and 540 eV", "doubts": ["Some of these results are doubtful; see the notes after them."], "whole_molecule": {"held_by": "no bond or hydrogen bond, going by distances", "shortest_distances_Å": {"its H to the face's Hf": 3.26}, "bader_charge_of_the_bound_molecule_e": 0.0, "binding_energy_eV": {"r²SCAN+rVV10": -0.11, "rev-vdW-DF2": -0.09, "optB88-vdW": -0.12, "HSE06-D3(BJ)": -0.13, "ωB97M-V": -0.13, "spread": "0.04 eV (36%)"}, "vibrations": "calculated", "desorption": {"log10_prefactor_per_second_at_400_C": 12.9, "log10_rate_constant_per_second": {"r²SCAN+rVV10": [12.9, 12.9, 12.9], "rev-vdW-DF2": ["at once", 13.1, 13.0], "optB88-vdW": [12.8, 12.9, 12.8], "HSE06-D3(BJ)": [12.7, 12.8, 12.8], "ωB97M-V": [12.7, 12.8, 12.8], "spread": [null, 0.3, 0.2]}}}, "fastest_reaction_by_r²SCAN+rVV10_at_400_C": {"equation": "MoO₂Cl* + H₂ → MoHO₂* + HCl", "sort": "transfer of its hydrogen to the fragment's Cl", "lengths_at_its_top_Å": {"H–H, parting": 0.98, "H–Cl, forming": 1.57, "Mo–H, forming": 1.86}, "barrier_eV": {"r²SCAN+rVV10": 1.25, "rev-vdW-DF2": 1.19, "optB88-vdW": 1.25, "HSE06-D3(BJ)": 1.26, "ωB97M-V": 1.45, "spread": "0.26 eV (21%)"}, "top_eV": {"r²SCAN+rVV10": 1.14, "rev-vdW-DF2": 1.1, "optB88-vdW": 1.13, "HSE06-D3(BJ)": 1.13, "ωB97M-V": 1.32, "spread": "0.22 eV (19%)"}, "reaction_energy_with_the_by_product_in_the_gas_eV": {"r²SCAN+rVV10": 1.45, "rev-vdW-DF2": 1.33, "optB88-vdW": 1.4, "HSE06-D3(BJ)": 1.32, "ωB97M-V": 1.21, "spread": "0.24 eV (17%)"}, "desorption_barrier_of_the_by_product_eV": {"r²SCAN+rVV10": 0.41, "rev-vdW-DF2": 0.37, "optB88-vdW": 0.4, "HSE06-D3(BJ)": 0.39, "ωB97M-V": 0.15, "spread": "0.26 eV (63%)"}, "vibrations": "calculated", "log10_prefactor_per_second_at_400_C": 10.5}, "log10_rate_of_the_fastest_reaction_per_site_per_second": {"r²SCAN+rVV10": [-7.9, -5.2, -3.6], "rev-vdW-DF2": [-7.3, -4.9, -3.4], "optB88-vdW": [-7.6, -5.1, -3.5], "HSE06-D3(BJ)": [-7.6, -5.1, -3.5], "ωB97M-V": [-9.5, -6.6, -4.7], "spread": [2.2, 1.7, 1.3]}, "other_reactions": [{"equation": "MoO₂Cl* + H₂ → MoHOCl(OH)*", "r²SCAN+rVV10": {"top_eV": 1.35, "reaction_energy_eV": 0.51}, "notes_on_the_results": {"doubts": ["At 400 °C its product mostly falls back."]}}], "notes_on_the_results": {"doubts": ["D3's coefficients for Mo switch near these structures, by a step of about 0.09 eV for each such atom, so HSE06-D3(BJ)'s values are less sure."]}}}, "comparison": {"about": "These are calculated steps on ideal slabs, and no forecast of whether or where a film grows, even where the methods agree. A rule that we built on such steps called 22 of 50 published cases of selective deposition rightly (44%), where always saying “no selectivity” gets 25. What follows comes from the same states as the rates above. The precursor's uptake is how often an empty site gains it for at least a second. Where the bound molecule stays that long, every collision is assumed to count, less any that a calculated saddle before that state turns back. Otherwise it's the collisions times the chance of its likeliest reaction that leaves its central atom there. It has a range where a product can fall back or carry that atom off, or where the whole molecule, if it ignored its neighbours, would fill most sites but leaves within a second, as the further step that uses that state up takes a second or no time. Where r²SCAN+rVV10 has a by-product leave within that second, its calculated exit is the further step, and gives no range.", "log10_of_the_precursor's_uptake_on_Cu(111)_over_that_on_HfO₂": {"r²SCAN+rVV10": [-0.1, "-3.3 to 0.0", "-5.7 to 0.0"], "rev-vdW-DF2": ["-6.0 to 0.0", "-8.4 to -0.1", "-9.8 to -0.4"], "optB88-vdW": ["-5.7 to 0.0", "-8.2 to -0.1", "-9.7 to -0.3"], "spread": [5.9, 5.1, 4.1]}, "at_400_C": "By r²SCAN+rVV10, on Cu(111) the precursor is taken up by reacting (MoO₂Cl₂ → MoO₂Cl* + Cl* (one of its paths)), at about 10^1 s⁻¹, or at about 10^4 s⁻¹ if that product, which can fall back, is used up at once. On HfO₂ the precursor is taken up by reacting (O–H* + MoO₂Cl₂ → O–MoO₂Cl* + HCl), at very roughly 10^4 s⁻¹. On HfO₂ the top is approximate, so the rate is rough. Its calculated uptake is left undecided between the two by all 3 methods. It's over 1 s⁻¹ on both by r²SCAN+rVV10."}}